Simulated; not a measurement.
{"formula": "Ba2HfTiN4", "space_group": "P4mm", "property": "phonon spectrum", "method": {"name": "harmonic phonons by finite displacements in r²SCAN", "program": "The DFT code for the forces and phonopy 4.13 for the interpolation, with our own scripts for the force constants and sums", "known_error": "In our tests of r²SCAN on insulators without moments, the highest optical frequency at Γ, without any longitudinal shift, was typically 1.3% from the measured one (91 crystals) and the entropy at 298 K 1.2% (62), with nine in ten within about 6 and 4%, but one soft polar mode was 30% too low."}, "notes": ["The force constants are from frozen waves at 8 distinct wavevectors, on a superlattice that is at least 11 Å across.", "The LO–TO splitting is from Born charges and ε∞ found by perturbation theory with r²SCAN.", "The optical frequencies at Γ are without the shift of the longitudinal modes.", "The sums over the modes are given whether or not the crystal survives to each temperature, and leave out anharmonicity and thermal expansion.", "An instability between the calculated wavevectors could be missed, as could a weak one to a uniform strain.", "The Debye temperature is that of a Debye spectrum with the same mean frequency, and can lie far from the usual one, which rests on the sound waves.", "The dispersion's lines are in the reciprocal axes of the conventional cell, and run from Γ up to the wave that doubles the primitive cell. A point with * is interpolated, which is least sure for the lowest branches, and can make a real mode imaginary. At ζ = 0 the longitudinal modes have their shift for that direction.", "The values leave out spin–orbit coupling.", "The remaining notes are on the crystal's structure and ground state.", "The gap in r²SCAN is typically 20 to 30% too narrow, by our tests."], "values": {"has_imaginary_modes": false, "highest_frequency_cm-1": 825, "optical_frequencies_at_gamma_cm-1": [80, 80, 87, 87, 104, 117, 200, 200, 234, 234, 240, 322, 322, 331, 355, 355, 504, 612, 612, 634, 784], "highest_longitudinal_frequency_at_gamma_cm-1": 825, "frequencies_at_zone_boundary_cm-1": {"Z": [40, 40, 55, 55, 76, 96, 96, 97, 132, 198, 198, 238, 238, 259, 322, 322, 332, 355, 355, 510, 612, 612, 713, 825], "R": [70, 70, 75, 77, 107, 111, 134, 144, 157, 222, 229, 283, 290, 340, 347, 361, 407, 445, 460, 563, 570, 582, 725, 752], "X": [70, 76, 78, 81, 114, 123, 134, 141, 148, 222, 230, 283, 288, 344, 347, 350, 418, 442, 460, 570, 571, 589, 718, 744], "M": [74, 74, 84, 86, 122, 122, 137, 137, 170, 195, 195, 249, 249, 292, 321, 321, 371, 409, 409, 524, 586, 635, 751, 770], "A": [89, 93, 95, 95, 113, 113, 140, 140, 160, 202, 202, 241, 241, 284, 322, 322, 371, 409, 409, 524, 583, 628, 757, 772]}, "dispersion_cm-1": {"(ζ, 0, 0)": {"ζ = 0": [0, 0, 0, 80, 80, 87, 104, 107, 117, 200, 200, 234, 240, 241, 322, 322, 331, 355, 504, 568, 612, 634, 647, 784], "ζ = 1/8*": [28, 38, 52, 80, 80, 93, 98, 113, 127, 205, 216, 236, 242, 268, 325, 326, 338, 368, 491, 573, 608, 619, 667, 779], "ζ = 1/4*": [55, 59, 80, 82, 87, 98, 111, 125, 141, 214, 235, 249, 259, 311, 324, 334, 373, 401, 466, 576, 597, 605, 691, 766], "ζ = 3/8*": [67, 70, 78, 85, 101, 117, 128, 136, 149, 220, 232, 276, 277, 329, 343, 348, 406, 440, 445, 573, 580, 594, 710, 752], "ζ = 1/2": [70, 76, 78, 81, 114, 123, 134, 141, 148, 222, 230, 283, 288, 344, 347, 350, 418, 442, 460, 570, 571, 589, 718, 744]}, "(ζ, ζ, 0)": {"ζ = 0": [0, 0, 0, 80, 80, 87, 104, 107, 117, 200, 200, 234, 240, 241, 322, 322, 331, 355, 504, 568, 612, 634, 647, 784], "ζ = 1/8*": [28, 38, 73, 80, 89, 97, 99, 115, 133, 211, 224, 238, 243, 287, 295, 334, 347, 387, 482, 583, 598, 614, 681, 774], "ζ = 1/4": [53, 64, 87, 90, 105, 113, 118, 123, 155, 231, 235, 236, 260, 286, 318, 361, 376, 406, 443, 566, 594, 610, 723, 760], "ζ = 3/8*": [69, 78, 88, 91, 118, 118, 133, 136, 159, 206, 225, 246, 266, 290, 308, 358, 384, 400, 414, 535, 588, 627, 748, 762], "ζ = 1/2": [74, 74, 84, 86, 122, 122, 137, 137, 170, 195, 195, 249, 249, 292, 321, 321, 371, 409, 409, 524, 586, 635, 751, 770]}, "(0, 0, ζ)": {"ζ = 0": [0, 0, 0, 80, 80, 87, 87, 116, 149, 200, 200, 234, 234, 251, 322, 322, 331, 355, 355, 514, 612, 612, 712, 825], "ζ = 1/8*": [12, 12, 22, 76, 76, 90, 90, 116, 146, 199, 199, 235, 235, 252, 322, 322, 331, 355, 355, 513, 612, 612, 712, 825], "ζ = 1/4*": [23, 23, 44, 68, 68, 93, 93, 113, 140, 199, 199, 236, 236, 255, 322, 322, 331, 355, 355, 512, 612, 612, 712, 825], "ζ = 3/8*": [34, 34, 60, 60, 64, 96, 96, 105, 134, 198, 198, 237, 237, 258, 322, 322, 332, 355, 355, 511, 612, 612, 713, 825], "ζ = 1/2": [40, 40, 55, 55, 76, 96, 96, 97, 132, 198, 198, 238, 238, 259, 322, 322, 332, 355, 355, 510, 612, 612, 713, 825]}}, "density_of_states": {"bin_width_cm-1": 50, "percent_of_modes": [1, 18, 16, 3, 11, 7, 9, 7, 6, 1, 2, 7, 4, 0, 4, 4, 0]}, "mean_frequency_cm-1": 305, "mean_frequency_by_element_cm-1": {"Ba": 95, "Hf": 168, "Ti": 323, "N": 439}, "debye_temperature_of_the_mean_frequency_K": 585, "widest_gap_cm-1": 25, "branch_groups": [{"branches": 9, "range_cm-1": [0, 170], "kinetic_energy_percent": {"Ba": 66, "Hf": 25}}, {"branches": 13, "range_cm-1": [195, 635], "kinetic_energy_percent": {"N": 74, "Ti": 20}}, {"branches": 2, "range_cm-1": [647, 825], "kinetic_energy_percent": {"N": 90}}], "zero_point_energy_meV_per_atom": 56.7, "vibrational_free_energy_meV_per_atom": {"50 K": 56, "100 K": 53, "200 K": 40, "298 K": 18, "600 K": -86, "1000 K": -281}, "vibrational_entropy_J_per_K_mol_atoms": {"50 K": 2.7, "100 K": 8.0, "200 K": 17.5, "298 K": 24.9, "600 K": 40.4, "1000 K": 52.6}, "isochoric_heat_capacity_J_per_K_mol_atoms": {"50 K": 5.2, "100 K": 10.5, "200 K": 16.9, "298 K": 20.2, "600 K": 23.4, "1000 K": 24.4}, "isochoric_specific_heat_at_298_K_J_per_g_K": 0.289, "mean_on_site_force_constant_N_per_m": {"Ba": 84, "Hf": 416, "Ti": 361, "N": 187}, "rms_displacement_along_one_axis_at_298_K_Å": {"Ba": 0.09, "Hf": 0.06, "Ti": 0.064, "N": 0.088}, "rms_displacement_along_one_axis_at_0_K_Å": {"Ba": 0.038, "Hf": 0.027, "Ti": 0.037, "N": 0.059}, "rms_displacement_by_axis_at_298_K_Å": {"Ba": {"c": 0.092, "perpendicular to c": 0.089}, "Hf": {"c": 0.062, "perpendicular to c": 0.059}, "Ti": {"c": 0.066, "perpendicular to c": 0.064}, "N": {"c": 0.092, "perpendicular to c": 0.085}}}, "structure": {"cell": {"a": 4.055, "c": 8.242}, "sites": [["Ba", "1a", 0, 0, 0], ["Ba", "1b", 0.5, 0.5, 0.3194], ["Hf", "1a", 0, 0, 0.5911], ["Ti", "1b", 0.5, 0.5, 0.7571], ["N", "1a", 0, 0, 0.3499], ["N", "1b", 0.5, 0.5, 0.976], ["N", "2c", 0.5, 0, 0.6834]], "relaxed_in": "r²SCAN", "starting_structure": "a calculated one from the Open Quantum Materials Database"}, "ground_state": {"method": "r²SCAN", "program": "dft", "energy_above_hull_meV_per_atom": 6, "magnetic_order": "none"}, "notes_on_the_results": {"notes": ["The zone's boundary is listed only where a wave doubles the cell. The softest mode there has 48% of its kinetic energy on Hf, 28% on Ba, 14% on N and 11% on Ti, and moves the atoms mostly perpendicular to c."]}, "run_times": {"this_property": ["r²SCAN single point, 15 runs (8 atoms, 256 k-points): 16 to 35 s each on 4 vCPUs (AMD EPYC), summing to 8.0 min.", "r²SCAN single point, 47 runs: from 14 s (16 atoms, 128 k-points) to 44 s (32 atoms, 64 k-points) on 16 vCPUs (AMD EPYC), summing to 20 min.", "r²SCAN DFPT permittivity and Born charges with their ground state (8 atoms, 192 k-points, further k-points of its own for the field's response): 18 s on 16 vCPUs (AMD EPYC).", "phonopy, phonon spectrum and thermal properties from given force constants (8 atoms): 2 s on 4 vCPUs (Intel Xeon).", "phonopy, phonon density of states from given force constants (8 atoms): 2 s on 4 vCPUs (Intel Xeon).", "phonopy, phonon dispersion from given force constants (8 atoms): 2 s on 4 vCPUs (Intel Xeon).", "Together these used 5.9 vCPU-hours."]}}